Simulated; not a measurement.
{"title": "CF₄ breaking the last Si–N back bond of (*N)SiF₃, on β-Si₃N₄(0001) with 6.0 F and 6.0 NH per nm² (after 2 HF)", "sort": "cleavage of the last back bond", "process": "chemical etching, by neutral molecules or atoms in a vacuum, with no ions, light or solvent", "equation": "(*N)SiF₃ + CF₄(g) → *N(CF₃) + SiF₄(g)", "notation": "A star marks an atom that is bound to the rest of the solid, a dot a dangling bond, and (g) one molecule or atom in the gas.", "surface": "β-Si₃N₄(0001) with 6.0 F and 6.0 NH per nm². The surface had already been through (*N)₂(*NH)SiF + HF(g) → (*N)₂SiF₂···*NH₂. Then came (*N)₂SiF₂ + HF(g) → (*N)SiF₃ + *NH. Each earlier step gave the lowest such product that a search found, whatever its barrier.", "molecules": ["CF₄, carbon tetrafluoride"], "series": [{"series": "A molecule breaks one of a surface atom's bonds (the proton's relay: none; the surface: β-Si₃N₄(0001) with 6.0 F and 6.0 NH per nm²; the site: 1; the bond: to *N (a back bond); the atom's end groups: F₃; the atom's bonds to the solid: 1; the earlier steps: 2 × HF)", "what_changes": "the etchant", "here": "CF₄"}, {"series": "A molecule breaks one of a surface atom's bonds (the etchant: CF₄; the proton's relay: none; the atom's end groups: F₃; the atom's bonds to the solid: 1; the earlier steps: 2 × HF; the kind of bond: one to the solid)", "what_changes": "the surface and its site", "here": "β-Si₃N₄(0001) with 6.0 F and 6.0 NH per nm²; site 1; (*N)SiF₃; bond to *N (a back bond)"}, {"series": "A molecule breaks one of a surface atom's bonds (the etchant: CF₄; the proton's relay: none; the surface: β-Si₃N₄(0001) with 6.0 F and 6.0 NH per nm²; the site: 1; the atom's end groups at first: F; the kind of bond: one to the solid; the earlier steps' gas: HF)", "what_changes": "the number of earlier steps on that atom", "here": "2, (*N)SiF₃, bond to *N (a back bond)"}], "method": {"slab": "The slab was cut from the bulk crystal, with five atomic planes. Its lowest layers are held at the bulk's places, and their cut bonds are capped with H. Its top was annealed with the learned potential PET-MAD-S 1.6, and r²SCAN+rVV10 then chose among several forms. For this record DFT relaxed all but the 60 held atoms of the slab's 145 (Si₄₅N₆₀H₂₉F₁₁), in a periodic cell of 13.16 by 13.16 Å at 120° (1.50 nm²) that is 25 Å high. The cell's sides and the held atoms' places were set beforehand, with our DFT code, another plane-wave PAW code.", "dft": "Plane-wave PAW DFT in VASP 6.6.1, with a cutoff of 500 eV, the Γ point alone, Gaussian smearing of 0.01 eV and a dipole correction. Each gas is one molecule in a box, at the same cutoff. The PAW datasets are VASP's C_GW_new, F_GW_new, H_GW, N_GW_new and Si, whose projectors are applied in real space on slabs. Structures were converged on r²SCAN+rVV10's own forces, to 0.03 eV/Å unless a doubt says otherwise, by our optimiser, in which a learned potential only chooses the next point. Each energy is then a single point from a fresh start, with its total moment held at a whole number. Where a closed shell on a slab had orbitals that polarise easily, or a narrow gap, a start with opposed moments was tried too, and a triplet if that won, if the gap was narrow or, in r²SCAN+rVV10, if one atom had filled and empty levels close together. A molecule with a small gap was tried at other total moments. Other methods began from r²SCAN+rVV10's moments, and on a slab kept an open shell's total. The lowest state is given, and that search can miss a lower one. The values in HSE06-D3(BJ), rev-vdW-DF2 and RPBE are such single points on r²SCAN+rVV10's structures, and not those methods' own minima or saddles. RPBE has no dispersion term, so can put a state that dispersion binds, as it does a large adsorbed molecule, far too high. Short launches in RPBE start each run, seed its spins, and print the charges of r²SCAN+rVV10's orbitals, which they then hold still. Their energies and forces, of which VASP can warn, aren't used. HSE06's exact exchange is on VASP's coarser grid (PRECFOCK = Fast), which by an estimate puts about 1% of such cases off by 0.02 to 0.05 eV, or over 10% of a small value.", "search": "Paths were searched with the potential PET-MAD (PET-MAD-S 1.6, learned from r²SCAN without spin), with D3(BJ) added. From 1 choice of reacting atoms it relaxed 98 poses with the bonds half made, tried to climb from 4 of them to saddles, and drove the bonds from 10 other starts, and found 5 paths, repeats included. 2 of the lowest paths were then tried in DFT. The record gives one that runs downhill from the gas if there is one, and otherwise the lowest, preferring those without side reactions. Each saddle has a negative curvature in DFT, and was followed down on both sides. A lower path, or another reaction altogether, may exist. Any barrier between the gas and the path's start wasn't searched for in DFT. Beside those counts, a second search from 22 new starts, with another learned potential, offered DFT two further paths. The path that is given came from it. The lowest product was also sought by a second search, from new starts.", "clusters": "A value “on a cluster” is the slab's in HSE06-D3(BJ), plus the named method's less HSE06-D3(BJ)'s on CH6F7NSi3, which is cut from each structure around the reacting atoms, with H on its 6 cut bonds. A gas is its own cluster. Those runs are PySCF's, all-electron and scalar-relativistic (X2C), with density fitting and no counterpoise correction. The functionals are in x2c-TZVPPall with added diffuse functions, and the VV10 and rVV10 terms are evaluated on densities that were converged without them. Whatever the cluster leaves out, such as most of a molecule's binding by dispersion, stays the hybrid's. As a test of the cut, the change from r²SCAN+rVV10 to HSE06-D3(BJ) in the reaction energy differs by 0.08 eV between cluster and slab, or 23% of that value. In six steps of deposition, ωB97M-V's values on a cluster lay a mean 0.07 eV (6%) from its values on the whole slab in our DFT code, mostly binding more, and 0.19 eV (25%) for one adsorption.", "zero_point_terms": "They are harmonic, from the vibrations of 12 atoms at and around the reacting bonds, with all the others held. DFT's are from central differences of 0.03 Å, which soften the turning of an X–H, so that a free H₂'s or HF's reads up to about 200i cm⁻¹. "}, "known_errors": ["Where 17 saddles from the same search were set against experiments, mostly for small molecules on silicon and metals, r²SCAN+rVV10's energy from the gas was off by 0.38 eV on average (70% of their mean size), and too low in 16. Against seven measured activation energies of eliminations from silanes, halodisilanes and germanes in the gas, r²SCAN+rVV10 with zero-point terms was off by 0.18 eV on average (8%), and missed our mark on the changes between like reactions (0.28 eV off, or about 100% of their mean size). On those molecules ωB97M-V (7%) and CCSD(T) (5%) met our marks. The highest step of one atom's removal didn't predict the measured activation energies of eight whole etches of Si and SiO₂, and missed our mark. Three of those, all by halogens or their atoms, had a stage for which no path to a stable product was found, and the other five were off by 0.8 eV on average (about 80%). These checks, and any counts of repeated searches, are from calculations in our DFT code, another code. The quickest 26 of 28 steps that were searched afresh in both codes had the same sort of outcome, though in one a search found only a part of the path. Their r²SCAN+rVV10 barriers and other energies differed by a mean 0.018 eV (under 2%), and by at most 0.05 eV but for two reaction energies (0.13 and 0.28 eV), whose searches probably found different products. The other 2 weren't compared.", "In a random 44 steps with a whole barrier, a harder search from another seed moved that by a mean 0.04 eV (3%), and lowered no highest saddle by over 0.05 eV, but in two it found only a barrier 0.3 or 0.5 eV (5 or 48%) higher. Of eight with a partial or stray path, it lowered one by 1.05 eV (75% of those barriers' mean). Of 11 with no barrier, it gave a saddle in one. ", "Energies are electronic ones, extrapolated to no smearing, with no zero-point, thermal or entropy terms and no spin–orbit coupling. They hold for this slab and coverage, and the slab's size wasn't varied for this case.", "A surface that earlier steps prepared may not be in its lowest form. "], "doubts": ["Some of these results are doubtful; see the notes after them."], "reacting_bonds": {"mechanism_searched": "The reacting Si atom gains F, and the N atom from which it parts gains CF₃.", "site_and_mechanism": "directly", "bonds_to_form": ["Si85–F147", "N94–C146"], "bonds_to_break": ["F147–C146", "Si85–N94"]}, "outcome": "One saddle was found on the path.", "values": [{"quantity": "barrier", "definition": "The energy of the saddle less that of the path's start.", "eV": {"r²SCAN+rVV10": 3.84, "HSE06-D3(BJ)": 4.35, "rev-vdW-DF2": 3.66, "RPBE": 4.06, "ωB97M-V on a cluster": null}, "agreement": "The slab's 3 methods with dispersion span 0.69 eV, or 18% of r²SCAN+rVV10's value.", "zero_point_term_to_add_eV": {"r²SCAN+rVV10": -0.05}}, {"quantity": "saddle's energy from the gas", "definition": "The energy of the saddle less that of the reactants apart. It's negative where the saddle lies below the gas's level.", "eV": {"r²SCAN+rVV10": 3.52, "HSE06-D3(BJ)": 4.16, "rev-vdW-DF2": 3.43, "RPBE": 4.24, "ωB97M-V on a cluster": null}, "agreement": "The slab's 3 methods with dispersion agree on the sign, and span 0.73 eV, or 21% of r²SCAN+rVV10's value. RPBE, without dispersion, has the same sign as r²SCAN+rVV10.", "zero_point_term_to_add_eV": {"r²SCAN+rVV10": -0.03}}, {"quantity": "reverse barrier", "definition": "The energy of the saddle less that of the path's end.", "eV": {"r²SCAN+rVV10": 4.2, "HSE06-D3(BJ)": 4.62, "rev-vdW-DF2": 4.09, "RPBE": 4.63, "ωB97M-V on a cluster": null}, "agreement": "The slab's 3 methods with dispersion span 0.53 eV, or 13% of r²SCAN+rVV10's value.", "zero_point_term_to_add_eV": {"r²SCAN+rVV10": -0.03}}, {"quantity": "largest rise", "definition": "Each method's own largest rise from one state to a later one, between the reactants and the products, among the states that it calculated. In r²SCAN+rVV10 it's from the path's start to the saddle.", "eV": {"r²SCAN+rVV10": 3.84, "HSE06-D3(BJ)": 4.35, "rev-vdW-DF2": 3.66, "RPBE": 4.24, "ωB97M-V on a cluster": null}, "agreement": "The slab's 3 methods with dispersion span 0.69 eV, or 18% of r²SCAN+rVV10's value.", "zero_point_term_to_add_eV": {"r²SCAN+rVV10": -0.05}}, {"quantity": "adsorption energy", "definition": "The energy of the path's start less that of the reactants apart. It's negative where the gas binds, before it reacts. Only places near the reacting sites were searched.", "eV": {"r²SCAN+rVV10": -0.32, "HSE06-D3(BJ)": -0.19, "rev-vdW-DF2": -0.23, "RPBE": 0.18, "ωB97M-V on a cluster": -0.2}, "agreement": "The slab's 3 methods with dispersion agree on the sign, and span 0.13 eV, or 41% of r²SCAN+rVV10's value. RPBE, without dispersion, has the opposite sign to r²SCAN+rVV10.", "zero_point_term_to_add_eV": {"r²SCAN+rVV10": 0.01}}, {"quantity": "reaction energy", "definition": "The energy of the products apart less that of the reactants apart. It's negative where the step releases energy. The surface after was relaxed from this path's end, and may not be in its lowest form.", "eV": {"r²SCAN+rVV10": -0.35, "HSE06-D3(BJ)": -0.17, "rev-vdW-DF2": -0.41, "RPBE": -0.55, "ωB97M-V on a cluster": -0.26}, "agreement": "The slab's 3 methods with dispersion agree on the sign, and span 0.24 eV, or 69% of r²SCAN+rVV10's value. RPBE, without dispersion, has the same sign as r²SCAN+rVV10.", "zero_point_term_to_add_eV": {"r²SCAN+rVV10": -0.02}}, {"quantity": "reaction energy to the lowest product found", "definition": "The same equation's energy, to the lowest product of a separate search over sites and conformers, which a learned potential proposed and DFT relaxed. No path to that product was calculated. This case's series take this value. Its route or site: directly. In it N94 is bonded to C146, Si91 and Si88; C146 is bonded to F150, F149, F148 and N94.", "eV": {"r²SCAN+rVV10": -0.44, "HSE06-D3(BJ)": -0.23, "rev-vdW-DF2": -0.48, "RPBE": -0.5}, "agreement": "The slab's 3 methods with dispersion agree on the sign, and span 0.25 eV, or 57% of r²SCAN+rVV10's value. RPBE, without dispersion, has the same sign as r²SCAN+rVV10."}, {"quantity": "reaction energy before anything leaves", "definition": "The energy of the path's end less that of the reactants apart.", "eV": {"r²SCAN+rVV10": -0.68, "HSE06-D3(BJ)": -0.46, "rev-vdW-DF2": -0.65, "RPBE": -0.39, "ωB97M-V on a cluster": -0.56}, "agreement": "The slab's 3 methods with dispersion agree on the sign, and span 0.22 eV, or 32% of r²SCAN+rVV10's value. RPBE, without dispersion, has the same sign as r²SCAN+rVV10.", "zero_point_term_to_add_eV": {"r²SCAN+rVV10": 0.0}}, {"quantity": "desorption energy of what leaves", "definition": "The energy of the products apart less that of the path's end. It includes the surface's relaxation afterwards, and no barrier to it was searched for.", "eV": {"r²SCAN+rVV10": 0.33, "HSE06-D3(BJ)": 0.28, "rev-vdW-DF2": 0.24, "RPBE": -0.16, "ωB97M-V on a cluster": 0.3}, "agreement": "The slab's 3 methods with dispersion agree on the sign, and span 0.09 eV, or 27% of r²SCAN+rVV10's value. RPBE, without dispersion, has the opposite sign to r²SCAN+rVV10.", "zero_point_term_to_add_eV": {"r²SCAN+rVV10": -0.02}}], "rate_constants": {"about": "log₁₀ of rates in s⁻¹ over one saddle at one site, by harmonic transition-state theory. Each takes its method's energies, and r²SCAN+rVV10's quantum vibrations of the atoms that the zero-point terms cover, with those under 50 cm⁻¹ raised to that. The spread is that of the methods with dispersion. It isn't the whole error, since tunnelling, other paths, anharmonic motion and the other atoms' entropy are left out. None is given where a barrier is too low for the theory, or from a molecule that the method binds by under 3kT. They haven't been checked against measurements, and aren't rates of growth or etching.", "tables": [{"of": "From the gas over the saddle. It's for a free site and an ideal gas at 1 Torr, and holds while adsorbed molecules mostly desorb again. None is given where they would mostly fill the site.", "rates": [{"celsius": 25, "log10_per_second": {"r²SCAN+rVV10": -58.3, "HSE06-D3(BJ)": -69.0, "rev-vdW-DF2": -56.8, "RPBE": -70.4}, "spread_in_decades": 12.2}, {"celsius": 250, "log10_per_second": {"r²SCAN+rVV10": -32.5, "HSE06-D3(BJ)": -38.6, "rev-vdW-DF2": -31.6, "RPBE": -39.4}, "spread_in_decades": 7.0}, {"celsius": 600, "log10_per_second": {"r²SCAN+rVV10": -18.5, "HSE06-D3(BJ)": -22.2, "rev-vdW-DF2": -18.0, "RPBE": -22.7}, "spread_in_decades": 4.2}]}, {"of": "From the path's start over the saddle. The molecule can desorb instead, so this doesn't rank gases by how readily they react.", "rates": [{"celsius": 25, "log10_per_second": {"r²SCAN+rVV10": -52.8, "HSE06-D3(BJ)": -61.5, "rev-vdW-DF2": -49.9, "RPBE": null}, "spread_in_decades": 11.6}, {"celsius": 250, "log10_per_second": {"r²SCAN+rVV10": -25.2, "HSE06-D3(BJ)": -30.2, "rev-vdW-DF2": -23.5, "RPBE": null}, "spread_in_decades": 6.7}, {"celsius": 600, "log10_per_second": {"r²SCAN+rVV10": -10.5, "HSE06-D3(BJ)": null, "rev-vdW-DF2": null, "RPBE": null}}]}, {"of": "Backwards from the path's end over the saddle. The molecule can desorb instead, so this doesn't rank gases by how readily they react.", "rates": [{"celsius": 25, "log10_per_second": {"r²SCAN+rVV10": -59.1, "HSE06-D3(BJ)": -66.1, "rev-vdW-DF2": -57.1, "RPBE": null}, "spread_in_decades": 9.0}, {"celsius": 250, "log10_per_second": {"r²SCAN+rVV10": -28.8, "HSE06-D3(BJ)": -32.8, "rev-vdW-DF2": -27.7, "RPBE": null}, "spread_in_decades": 5.1}, {"celsius": 600, "log10_per_second": {"r²SCAN+rVV10": -12.6, "HSE06-D3(BJ)": -15.0, "rev-vdW-DF2": -11.9, "RPBE": null}, "spread_in_decades": 3.1}]}]}, "notes": ["ωB97M-V on a cluster gave no energy for the saddle. A closed shell or a doublet on the cluster can't stand for the slab's spin.", "HSE06-D3(BJ)'s values, and any that build on them, are less sure for the saddle, where r²SCAN+rVV10's gap is under 0.3 eV, since exact exchange on so few k-points can open a false gap."], "states": {"about": "All of these are r²SCAN+rVV10's, unless a key names another method. An atom's number is its place in the cell, and a bonded neighbour is any atom within about 1.3 times the sum of the covalent radii, which at a saddle can be a mere contact. Energies count from the surface before the step, with any arriving gas far away. An imaginary wavenumber is from DFT's curvature along a direction that the optimiser's model gave, so its size is roughly a lower limit. Stiff vibrations are the harmonic ones above 1300 cm⁻¹, of the atoms around the reacting bonds alone. An atom's moment is that within its Voronoi cell. A slab's gap and edges are those of the whole thin slab at its k-points, surface states and underside included, so they aren't the material's own. Where a molecule has no bound empty level, its LUMO is a state of its box. The dipole is the whole cell's, and is positive where its positive end is on top. Bader's charges are from VASP's smooth valence density, in basins that critic2 found, and in tests lay up to 0.23 e from those of our DFT code (about 6% of Si's, and 10% of H's). ", "in_order": [{"state": "the surface before the step", "is": "a minimum", "lengths_Å": {"Si85–N94": 1.7}, "bonded_neighbours_Å": {"Si85": "F133 1.57, F144 1.58, F142 1.59, N94 1.70", "N94": "Si85 1.70, Si91 1.74, Si88 1.75"}, "bader_charges_e": {"Si85": 3.23, "N94": -2.31}, "gap_eV": {"r²SCAN+rVV10": 4.62, "HSE06-D3(BJ)": 4.99}, "band_edges_from_the_vacuum_eV": {"r²SCAN+rVV10": {"highest_filled": -6.38, "lowest_empty": -1.76}, "HSE06-D3(BJ)": {"highest_filled": -7.04, "lowest_empty": -2.06}}, "dipole_e_Å": -1.03}, {"state": "the arriving gas", "is": "a molecule of CF₄", "lengths_Å": {"F147–C146": 1.32}, "bonded_neighbours_Å": {"C146": "F149 1.32, F150 1.32, F147 1.32, F148 1.32", "F147": "C146 1.32"}, "bader_charges_e": {"C146": 2.64, "F147": -0.66}, "homo_lumo_gap_eV": {"r²SCAN+rVV10": 10.78, "HSE06-D3(BJ)": 11.86}}, {"state": "the path's start", "is": "a minimum", "energy_eV": -0.32, "lengths_Å": {"Si85–F147": 3.79, "N94–C146": 4.54, "F147–C146": 1.33, "Si85–N94": 1.7}, "bonded_neighbours_Å": {"Si85": "F133 1.57, F144 1.58, F142 1.59, N94 1.70", "N94": "Si85 1.70, Si91 1.74, Si88 1.75", "C146": "F150 1.32, F149 1.32, F147 1.33, F148 1.34", "F147": "C146 1.33"}, "bader_charges_e": {"Si85": 3.23, "N94": -2.31, "C146": 2.63, "F147": -0.66, "sum over the atoms from the gas": 0.0}, "gap_eV": {"r²SCAN+rVV10": 4.62, "HSE06-D3(BJ)": 4.99}, "dipole_e_Å": -0.96}, {"state": "the saddle", "is": "a saddle", "energy_eV": 3.52, "lengths_Å": {"Si85–F147": 1.66, "N94–C146": 2.9, "F147–C146": 2.47, "Si85–N94": 1.86}, "angles_deg": {"C146–F147–Si85": 109, "N94–Si85–F147": 92, "F147–C146–N94": 55, "Si85–N94–C146": 88}, "stiff_vibrations_per_cm": [1452, 1538], "bonded_neighbours_Å": {"Si85": "F144 1.61, F133 1.62, F147 1.66, F142 1.69, N94 1.86", "N94": "Si91 1.77, Si88 1.77, Si85 1.86", "C146": "F150 1.26, F149 1.26, F148 1.27", "F147": "Si85 1.66"}, "bader_charges_e": {"Si85": 3.26, "N94": -2.09, "C146": 2.41, "F147": -0.84}, "moments_muB": {"cell": 0.0, "C146": 0.25, "N94": -0.21}, "gap_eV": {"r²SCAN+rVV10": 0.05, "HSE06-D3(BJ)": 0.7}, "dipole_e_Å": -0.95}, {"state": "the path's end", "is": "a minimum", "energy_eV": -0.68, "lengths_Å": {"Si85–F147": 1.56, "N94–C146": 1.41, "F147–C146": 3.88, "Si85–N94": 5.12}, "bonded_neighbours_Å": {"Si85": "F144 1.56, F133 1.56, F147 1.56, F142 1.57", "N94": "C146 1.41, Si91 1.77, Si88 1.77", "C146": "F149 1.35, F148 1.36, F150 1.37, N94 1.41", "F147": "Si85 1.56"}, "bader_charges_e": {"Si85": 3.29, "N94": -1.84, "C146": 2.24, "F147": -0.83}, "gap_eV": {"r²SCAN+rVV10": 4.63, "HSE06-D3(BJ)": 5.0}, "dipole_e_Å": -1.03}, {"state": "the surface after the step", "is": "a minimum", "lengths_Å": {"N94–C146": 1.41}, "bonded_neighbours_Å": {"N94": "C146 1.41, Si91 1.77, Si88 1.77", "C146": "F149 1.34, F148 1.36, F150 1.37, N94 1.41"}, "bader_charges_e": {"N94": -1.84, "C146": 2.24}, "gap_eV": {"r²SCAN+rVV10": 4.63, "HSE06-D3(BJ)": 5.02}, "band_edges_from_the_vacuum_eV": {"r²SCAN+rVV10": {"highest_filled": -6.41, "lowest_empty": -1.78}, "HSE06-D3(BJ)": {"highest_filled": -7.07, "lowest_empty": -2.05}}, "dipole_e_Å": -1.06}, {"state": "the leaving gas", "is": "a molecule of SiF₄", "lengths_Å": {"Si85–F147": 1.56}, "bonded_neighbours_Å": {"Si85": "F144 1.56, F142 1.56, F133 1.56, F147 1.56", "F147": "Si85 1.56"}, "bader_charges_e": {"Si85": 3.3, "F147": -0.82}, "homo_lumo_gap_eV": {"r²SCAN+rVV10": 10.5, "HSE06-D3(BJ)": 11.51}}]}, "structures": {"about": "Positions in Å of the reacting groups and the atoms that hold them, with the vacuum along +z. The minima and saddles are r²SCAN+rVV10's. The slab is periodic in its plane, so two bonded atoms may be printed a cell apart.", "the path's start": "Si85 2.02 2.92 14.83; Si88 3.96 4.06 13.03; Si91 1.16 5.18 13.02; N94 2.28 3.93 13.49; F133 0.70 3.13 15.66; F142 2.08 1.37 14.48; F144 3.22 3.09 15.84; C146 3.78 7.12 16.35; F147 2.68 6.47 16.00; F148 4.40 7.55 15.24; F149 3.46 8.16 17.10; F150 4.59 6.31 17.00", "the saddle": "Si85 2.00 2.94 15.16; Si88 4.00 4.02 13.09; Si91 1.14 5.18 13.06; N94 2.36 4.11 13.76; F133 0.61 2.23 15.58; F142 2.31 1.59 14.20; F144 3.38 2.69 15.95; C146 3.12 6.10 15.73; F147 1.59 4.20 16.16; F148 3.86 6.83 15.00; F149 1.99 6.58 16.00; F150 3.71 5.39 16.58", "the path's end": "Si85 1.33 -0.08 16.57; Si88 3.99 4.03 13.05; Si91 1.14 5.19 13.03; N94 2.30 3.97 13.59; F133 0.93 -1.39 17.31; F142 2.70 -0.30 15.84; F144 1.49 1.08 17.60; C146 2.19 3.58 14.94; F147 0.24 0.28 15.51; F148 2.31 4.61 15.81; F149 1.05 2.96 15.26; F150 3.18 2.70 15.28"}, "notes_on_the_results": {"doubts": ["The crystal's own narrow channels run straight through the slab, to its held back. Its lowest empty level lies at its back.", "The single point of the saddle has a force of 0.47 eV/Å, where the run that made its structure had 0.03. That run had no spin, and the single point has moments."]}, "run_times": ["search for the lowest product with the learned potential PET-MAD and D3(BJ), 4 runs (143 to 150 atoms): 277 to 757 s each on 16 vCPUs (AMD EPYC, Intel Xeon).", "relaxations with the learned potential PET-MAD and D3(BJ) (145 atoms): 640 s on 8 vCPUs (AMD EPYC).", "search for the step's paths with the learned potential PET-MAD and D3(BJ) (150 atoms): 5,145 s on 16 vCPUs (AMD EPYC).", "starts for a second search with the learned potential PET-MAD and D3(BJ) (150 atoms): 692 s on 8 vCPUs (AMD EPYC).", "searches for saddles and their ends with a learned potential, and not DFT (150 atoms): 315 s on one shared H100.", "single points on a second search's paths with the learned potential PET-MAD and D3(BJ) (150 atoms): 148 s on 4 vCPUs (AMD EPYC).", "first guesses at the step's saddles with the learned potential PET-MAD and D3(BJ) (150 atoms): 827 s on 16 vCPUs (Intel Xeon).", "relaxations with a learned potential, and not DFT (145 atoms): 19 s on one shared H100.", "checks of the proposed structures with the learned potential PET-MAD and D3(BJ) (150 atoms): 46 s on 8 vCPUs (Intel Xeon).", "single points of a molecule or a capped cluster in HSE06-D3(BJ), ωB97M-V, r²SCAN+rVV10, in a triple-zeta basis, in PySCF, 4 runs (5 to 13 atoms): 41 to 104 s each on 8 vCPUs (AMD EPYC, Intel Xeon).", "single points of a molecule or a capped cluster in HSE06-D3(BJ), ωB97M-V, r²SCAN+rVV10, in a triple-zeta basis, in PySCF, 2 runs (18 atoms): 148 to 150 s each on 16 vCPUs (Intel Xeon)."]}